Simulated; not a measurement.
{"formula": "Sc2IrPdGa4", "space_group": "Amm2", "property": "relaxed structure and formation energy", "method": {"name": "r²SCAN", "program": "dft", "known_error": "On alloys and other crystals with few anions or none in our tests, it missed measured formation enthalpies by 0.05 eV per atom and volumes by 1.5% on average. Its competing phases and elements may have used any of our builds. Put on one zero, their energies agreed within 0.13 meV per atom in nine of ten, but about one magnetic run in fifty ended in another state."}, "notes": ["A learned potential took the relaxation's first steps, and DFT finished it. No distortion of lower symmetry was looked for, except any that an order of spins or orbitals brings, so the crystal may be unstable against one.", "The values with spin–orbit coupling rest on a further run, with no atom moved. All the others leave it out.", "The hull is built from a list of measured and predicted phases of these elements, in the same method. Most of those were relaxed by a learned potential and then loosely by DFT, which in a few left the potential's cell as it was.", "In our tests the cohesive energies of 22 transition metals missed by 0.4 eV per atom on average, and a compound carries its elements' errors in proportion.", "The states at the Fermi level are averaged over about 0.1 eV.", "A label such as Sc1 counts that element's sites, in the structure's order.", "The formation energy is relative to hcp Sc (ferromagnetic in r²SCAN, unlike the real metal; the moments lower that metal by about 40 meV per Sc atom), fcc Ir, fcc Pd (ferromagnetic in r²SCAN, unlike the real metal; the moments lower that metal by about 10 meV per Pd atom) and α-Ga.", "Our list of phases has no other structure of this formula, so none was compared."], "structure": {"cell": {"a": 6.507, "b": 4.216, "c": 9.749}, "sites": [["Sc", "2a", 0, 0, 0], ["Sc", "2b", 0.5, 0, 0.167], ["Ir", "2a", 0, 0, 0.2872], ["Pd", "2b", 0.5, 0, 0.8803], ["Ga", "4c", 0.1999, 0, 0.7129], ["Ga", "4c", 0.3004, 0, 0.4534]], "relaxed_in": "r²SCAN", "before_relaxation": {"source": "a calculated one from the Open Quantum Materials Database", "space_group": "Amm2", "cell": {"a": 6.601, "b": 4.222, "c": 9.805}, "sites": [["Sc", "2a", 0, 0, 0], ["Sc", "2b", 0.5, 0, 0.162], ["Ir", "2a", 0, 0, 0.2853], ["Pd", "2b", 0.5, 0, 0.8765], ["Ga", "4c", 0.2008, 0, 0.7106], ["Ga", "4c", 0.2996, 0, 0.4504]]}}, "values": {"formation_energy_eV_per_atom": -0.796, "energy_above_hull_meV_per_atom": 11, "cohesive_energy_eV_per_atom": 4.63, "band_gap_eV": 0.0, "states_at_fermi_level_per_eV_per_atom": 0.49, "unenhanced_sommerfeld_coefficient_mJ_per_K2_per_mol_of_atoms": 1.16, "density_g_per_cm3": 8.29, "volume_Å3_per_atom": 16.72, "magnetic_order": "none", "formation_energy_with_spin_orbit_eV_per_atom": -0.793, "band_gap_with_spin_orbit_eV": 0.0, "states_at_fermi_level_with_spin_orbit_per_eV_per_atom": 0.5, "dimensions_of_bonding": 3, "is_polar": true, "nearest_neighbours_Å": {"Ir–Ga": 2.54, "Pd–Ga": 2.54, "Sc–Ir": 2.8, "Sc–Pd": 2.8}, "neighbours": {"Sc1": "3 Ir (1 at 2.80 and 2 at 2.96 Å), 10 Ga (4 at 2.91, 2 at 3.09 and 4 at 3.23 Å), 2 Pd at 3.46 Å and 2 Sc at 3.64 Å", "Sc2": "3 Pd (1 at 2.80 and 2 at 2.96 Å), 10 Ga (4 at 2.91, 2 at 3.08 and 4 at 3.24 Å), 2 Ir at 3.46 Å and 2 Sc at 3.64 Å", "Ir": "6 Ga (2 at 2.54 and 4 at 2.58 Å) and 3 Sc (1 at 2.80 and 2 at 2.96 Å)", "Pd": "6 Ga (2 at 2.54 and 4 at 2.58 Å) and 3 Sc (1 at 2.80 and 2 at 2.96 Å)", "Ga1": "1 Pd at 2.54 Å, 2 Ir at 2.58 Å, 2 Ga at 2.60 and 2.61 Å and 5 Sc (2 at 2.91, 1 at 3.09 and 2 at 3.23 Å) [2 more Ga at 3.22 Å]", "Ga2": "1 Ir at 2.54 Å, 2 Pd at 2.58 Å, 2 Ga at 2.60 and 2.61 Å and 5 Sc (2 at 2.91, 1 at 3.08 and 2 at 3.24 Å) [2 more Ga at 3.22 Å]"}, "shortest_distances_of_other_pairs_Å": {"Ir–Pd": 3.98}, "lowest_mixture_of_other_formulas": [{"formula": "ScPdGa2", "space_group": "Cmcm", "share_of_atoms": 0.5, "formation_energy_eV_per_atom": -0.793, "structure_is_by_analogy": true}, {"formula": "Sc6Ir5Ga7", "space_group": "P6_3/mcm", "share_of_atoms": 0.281, "formation_energy_eV_per_atom": -0.943, "structure_is_from": "OQMD"}, {"formula": "Sc2Ir3Ga9", "space_group": "Cmcm", "share_of_atoms": 0.219, "formation_energy_eV_per_atom": -0.663, "structure_is_by_analogy": true}], "energy_above_that_mixture_meV_per_atom": 11}, "notes_on_the_results": {"notes": ["No lower state came from starting with parallel or opposed spins."]}, "run_times": {"relaxation_and_ground_state": ["The learned potential PET-MAD, first guess at the structure, which DFT may not use (8 atoms): 11 s on 4 vCPUs (Intel Xeon).", "r²SCAN single point, 8 runs (8 atoms): from 6 s (288 k-points, light settings) to 39 s (750 k-points) on 4 vCPUs (AMD EPYC), summing to 2.4 min.", "r²SCAN single point, 4 runs (16 atoms, spin-polarised, light settings): from 18 s (120 k-points) to 21 s (144 k-points) on 16 vCPUs (AMD EPYC), summing to 79 s.", "r²SCAN relaxation (8 atoms, 288 k-points, 6 steps): 12 s on 16 vCPUs (AMD EPYC).", "r²SCAN single point with band energies (8 atoms, 320 k-points, bands at 286 k-points): 14 s on 16 vCPUs (AMD EPYC).", "r²SCAN single point with density of states (8 atoms, 162 k-points, 1,296-point k-mesh for the density of states): 12 s on 16 vCPUs (AMD EPYC).", "r²SCAN+SOC single point with density of states (8 atoms, 162 k-points, 1,296-point k-mesh for the density of states): 31 s on 16 vCPUs (AMD EPYC).", "Together these used 50 vCPU-minutes."]}}